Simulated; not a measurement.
{"formula": "Ba4Mn3O10", "space_group": "Cmce", "property": "thermal expansion", "method": {"name": "the quasi-harmonic approximation to first order (Grüneisen's relation), by finite displacements in r²SCAN+U", "program": "The DFT code for the forces and stresses, with our own scripts for the phonons and their sums", "known_error": "In our test of r²SCAN on 31 insulators without moments, mostly simple and all bonded in three dimensions, the mean coefficient near 300 K was typically 9% from the measured one, and nine in ten were within 20%, while the seven whose axes were compared, all uniaxial, were typically 1 × 10⁻⁶/K off along an axis and 4 at worst, which a crystal that expands more may exceed."}, "notes": ["The phonons are frozen waves at 2 special wavevectors, in supercells of up to 68 atoms, with the crystal pulled and pushed by up to 0.8%.", "The modes and the stiffness are kept as at 0 K, so above 300 K a real crystal's coefficient usually rises further than these do.", "The full quasi-harmonic approximation, which lets the crystal soften as it swells, tends to overshoot in insulators. Here the full approximation takes each frequency as a straight line in the strain. In our test on seven cubic crystals, a fifth to a third of its rise over the first-order value came from that simplification.", "The listed modes are at the volume of 0 K, and their Grüneisen parameters are for pressure from all sides. A single mode's is less sure than a group's, above all at a low frequency.", "Left out are defects, melting and other changes of phase, and any anharmonicity beyond the modes' shift with strain.", "The spins are held in their order of 0 K at every temperature, so the change of volume as that order is lost, as in Invar, is left out too, as is their heat capacity.", "Heat's excitation of an ion's low-lying d or f levels isn't calculated, so where such levels are unequally filled the axes can be far off.", "A mean coefficient is over the directions, and at one temperature unless a range is named. The bulk moduli are Reuss's bound. Those at 0 and 300 K are the static lattice's at those temperatures' volumes, so they have only the softening that comes from swelling. The modes are grouped by frequency, and their Grüneisen parameters are weighted by heat capacity. Those, the thermal pressures and any compliances are at the volume of 0 K with zero-point motion, and the mean coefficient is the thermal pressure over three times the modulus there.", "Wavevectors q are in the reciprocal axes of the conventional cell. After ≡ comes the shortest equivalent one.", "The remaining notes are on the crystal's structure and ground state.", "In our tests on oxides, the gap in r²SCAN with a U missed measured ones by 0.5 eV on average, and was about as often too wide as too narrow.", "r²SCAN+U can choose the wrong magnetic order, or give one to a crystal that really has none."], "caution": "Some of these results are doubtful; see the notes after them.", "structure": {"cell": {"a": 5.692, "b": 13.131, "c": 12.782}, "sites": [["Ba", "8f", 0, 0.0385, 0.3587], ["Ba", "8f", 0, 0.2442, 0.111], ["Mn", "4a", 0, 0, 0], ["Mn", "8f", 0, 0.1239, 0.8472], ["O", "8e", 0.25, 0.383, 0.25], ["O", "8f", 0, 0.0331, 0.1447], ["O", "8f", 0, 0.2384, 0.3535], ["O", "16g", 0.2193, 0.1027, 0.9619]], "relaxed_in": "r²SCAN+U (U = 1.7 eV on Mn)", "starting_structure": "a calculated one from the Materials Project"}, "values": {"mean_linear_expansion_at_300_K_1e-6_per_K": 11.3, "expansion_by_axis_at_300_K_1e-6_per_K": {"a": 10.3, "b": 15.0, "c": 8.5}, "thermal_pressure_by_axis_at_300_K_MPa_per_K": {"a": 3.7, "b": 4.2, "c": 3.2}, "compliances_at_0_K_per_TPa": {"S11": 6.04, "S22": 7.24, "S33": 7.99, "S12": -1.78, "S13": -1.44, "S23": -2.74}, "mean_linear_expansion_by_temperature_1e-6_per_K": {"100 K": 6.7, "200 K": 9.8, "300 K": 11.3, "400 K": 12.0, "500 K": 12.4, "700 K": 12.7, "1000 K": 12.9, "1300 K": null}, "mean_linear_expansion_from_300_to_1000_K_1e-6_per_K": 12.5, "fully_quasi_harmonic_expansion_at_300_K_1e-6_per_K": 12.1, "mean_gruneisen_parameter_at_300_K": 1.54, "mean_frequency_by_third_of_the_modes_cm-1": {"lowest": 113, "middle": 303, "highest": 537}, "gruneisen_parameter_by_third_of_the_modes": {"lowest": 2.3, "middle": 1.1, "highest": 0.9}, "part_of_mean_expansion_by_third_of_the_modes_1e-6_per_K": {"lowest": 6.7, "middle": 2.9, "highest": 1.7}, "thermal_pressure_at_300_K_MPa_per_K": 3.6, "zero_point_swelling_percent_of_volume": 0.71, "volume_at_300_K_Å3_per_atom": 14.24, "density_at_300_K_g_per_cm3": 5.99, "static_bulk_modulus_GPa": 110, "bulk_modulus_at_0_K_GPa": 107, "bulk_modulus_at_300_K_GPa": 104, "heat_capacity_at_constant_pressure_at_300_K_J_per_K_mol_atoms": 20.3, "specific_heat_at_300_K_J_per_g_K": 0.395, "calculated_wavevectors": [{"at": "q = (1, 0, 0) ≡ (0, 1, 0)", "percent_of_zone": 50.0, "modes_as_cm-1_and_gruneisen_parameter": [[54, 5.0], [55, 3.1], [63, 4.1], [65, 0.7], [65, 3.5], [67, 1.9], [68, 1.4], [89, 2.3], [90, 2.7], [95, 2.4], [95, 2.3], [96, 1.9], [98, 1.2], [104, 3.4], [104, 2.5], [107, 2.0], [108, 2.6], [109, 2.2], [111, 2.8], [114, 1.9], [117, 1.9], [118, 1.8], [123, 2.1], [127, 2.1], [133, 1.2], [134, 2.8], [143, 2.7], [149, 1.9], [156, 1.0], [160, 2.4], [161, 1.0], [162, 1.4], [162, 1.7], [163, 2.4], [168, 2.1], [185, 2.2], [193, 2.21], [205, 1.48], [218, 1.52], [221, 1.17], [235, 0.95], [244, 1.61], [247, 0.83], [253, 1.34], [257, 1.34], [272, 0.67], [288, 1.41], [290, 1.37], [291, 0.88], [292, 1.3], [292, 0.89], [296, 0.94], [306, 0.94], [307, 0.87], [334, 0.85], [341, 1.34], [345, 1.25], [345, 0.59], [352, 1.77], [359, 1.15], [362, 0.84], [364, 0.52], [370, 0.77], [395, 0.7], [399, 1.02], [400, 0.64], [405, 0.49], [408, 0.83], [409, 0.68], [423, 0.92], [425, 0.74], [427, 0.57], [429, 0.84], [429, 0.86], [431, 0.79], [432, 0.8], [440, 0.72], [452, 0.64], [452, 0.73], [484, 1.04], [516, 1.03], [523, 0.9], [527, 1.13], [530, 0.76], [533, 0.96], [538, 1.06], [548, 0.87], [551, 0.9], [558, 0.73], [560, 0.82], [569, 2.05], [570, 2.04], [581, 1.09], [603, 1.06], [627, 0.82], [630, 0.74], [632, 0.83], [634, 0.77], [668, 0.89], [685, 0.87], [719, 1.39], [730, 1.35]]}, {"at": "q = (1/2, 1/2, 0)", "percent_of_zone": 50.0, "modes_as_cm-1_and_gruneisen_parameter": [[61, 4.0], [61, 4.0], [67, 3.6], [67, 3.6], [82, 2.5], [82, 2.5], [86, 2.7], [86, 2.7], [90, 2.5], [90, 2.5], [97, 2.3], [97, 2.3], [99, 2.2], [99, 2.2], [100, 2.3], [100, 2.3], [109, 1.6], [109, 1.6], [112, 1.6], [112, 1.6], [123, 1.8], [123, 1.8], [130, 2.0], [130, 2.0], [139, 1.9], [139, 1.9], [154, 1.5], [154, 1.5], [160, 2.0], [160, 2.0], [171, 2.25], [171, 2.25], [193, 1.6], [193, 1.6], [208, 1.35], [208, 1.35], [211, 1.4], [211, 1.4], [225, 1.46], [225, 1.46], [231, 1.55], [231, 1.55], [243, 1.21], [243, 1.21], [269, 0.91], [269, 0.91], [290, 1.15], [290, 1.15], [295, 1.04], [295, 1.04], [301, 0.98], [301, 0.98], [317, 1.0], [317, 1.0], [323, 0.81], [323, 0.81], [346, 1.18], [346, 1.18], [355, 1.42], [355, 1.42], [366, 0.82], [366, 0.82], [390, 0.79], [390, 0.79], [399, 0.97], [399, 0.97], [416, 0.65], [416, 0.65], [423, 0.68], [423, 0.68], [432, 0.73], [432, 0.73], [438, 1.0], [438, 1.0], [445, 0.72], [445, 0.72], [450, 0.72], [450, 0.72], [457, 0.77], [457, 0.77], [486, 1.05], [486, 1.05], [525, 1.05], [525, 1.05], [535, 1.06], [535, 1.06], [558, 0.75], [558, 0.75], [568, 0.95], [568, 0.95], [575, 0.91], [575, 0.91], [593, 1.22], [593, 1.22], [618, 0.94], [618, 0.94], [634, 0.89], [634, 0.89], [686, 1.37], [686, 1.37], [702, 1.29], [702, 1.29]]}]}, "ground_state": {"method": "r²SCAN+U", "program": "dft", "energy_above_hull_meV_per_atom": 0, "magnetic_order": "antiferromagnetic"}, "notes_on_the_results": {"notes": ["As a check, a set that samples the zone more coarsely (one special wavevector, in a supercell of 68 atoms) gives a mean coefficient of 11.2 × 10⁻⁶/K and a mean Grüneisen parameter of 1.53, both at 300 K. Along an axis the two sets' coefficients differ by up to 1.6 × 10⁻⁶/K. Both sets were chosen by the learned potential PET-OMat, which gives 9.2 × 10⁻⁶/K for the mean coefficient at 300 K, on a structure that the potential relaxed and DFT didn't.", "By 1300 K its length along an axis has changed by over 1.7%, beyond which this first-order theory isn't trusted. At face value, and if the crystal stays solid, its mean coefficient is 13.0 × 10⁻⁶/K at 1300 K, which isn't counted as a result.", "In the coarser set of wavevectors, the Grüneisen parameters of the groups of modes differ by up to 0.03, and their mean frequencies by up to 3%.", "No mode at these wavevectors has a negative Grüneisen parameter.", "In DFT the crystal has no imaginary mode at the wavevectors that were calculated for these numbers, near the volume that zero-point motion gives it. It is stable throughout the zone in the learned potential PET-OMat, on a structure that the potential relaxed and DFT didn't.", "A separate calculation of its harmonic spectrum, by frozen waves, found no imaginary mode at its own wavevectors.", "The remaining notes are on the crystal's structure and ground state.", "In rougher runs, whose k-points may differ, another magnetic order lies only 2.0 meV per Mn above the one that is given, and has a gap in r²SCAN+U that is about 0.3 eV narrower."]}, "run_times": {"this_property": ["The learned potential PET-OMat, relaxation, and quasi-harmonic phonons in supercells (34-atom unit cell): 4.0 min on 16 vCPUs (AMD EPYC).", "r²SCAN+U single point, 464 runs (spin-polarised): from 11 s (34 atoms, 48 k-points) to 6.3 min (68 atoms, 36 k-points) on 16 vCPUs, summing to 21 h.", "Together these used 338 vCPU-hours."]}}